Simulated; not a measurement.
{"series": "Ni(acac)2* → Ni(CH3C(O)CHC(CH2)O)(acac)* + H* (acac is acetylacetonate, C5H7O2) on NiSi(111)", "what_changes": "the layer that covers the face", "about": "These values are gathered from the members' own records, and the series may have further members that aren't given here. A pair of members is compared in the methods that have both. The methods disagree on it if two put it in opposite orders, each by more than any stated margin, and it's otherwise too close to tell if one is within that margin. Signs are counted likewise. A percentage is null where the mean size is within the margin. Agreement between methods doesn't show that they're right.", "quantities": [{"quantity": "the top above the free molecule, in eV", "methods_and_checks": ["Plane-wave PAW DFT. rev-vdW-DF2 made the structures and vibrations, from starts that learned potentials proposed, and r²SCAN+rVV10, optB88-vdW and RPBE are single points on those structures. optB88-vdW is close kin to rev-vdW-DF2, so their agreement shows little. RPBE has no dispersion, so it binds large fragments too weakly, to the slab and to each other. A star marks what is adsorbed. Energies are electronic, with no zero-point energy unless they say so. PET-MAD ran with D3 dispersion. A covered cell keeps its whole layer, and no barrier to getting through that is counted. Against 15 barriers of small molecules on Ru, Rh, Ir and NiAl, derived from measurements (three are those of functionals that match molecular beams, one of them RPBE), the mean absolute error was 0.41 eV (46% of the mean size) in rev-vdW-DF2, 0.50 (55%) in r²SCAN+rVV10, 0.35 (39%) in optB88-vdW and 0.16 (18%) in RPBE. On average rev-vdW-DF2 put the 7 from the gas 0.56 eV (77%) too low, the 5 splittings on the surface 0.29 eV (31%) too low and the 3 recombinations 0.28 eV (22%) too high. In rev-vdW-DF2, 29 differences between them of over 0.2 eV (0.87 on average) were 58% off, and 86% had the right sign. So rev-vdW-DF2 missed our pass mark (0.2 eV and 25%, with differences under 50% off and 85% right in sign). RPBE met it. Trends between faces are barely tested. No measured case had a halogen, a precursor or a large ligand, or was on Mo or a silicide. That check is of clean faces. Among spectators only two values were checked, water's binding among O on Ru and CO's barrier to burning among O on Rh (with 0.44 of a layer, against the measured 0.5), and the mean absolute error was 0.18 eV (20% of the mean size) in rev-vdW-DF2, 0.33 (37%) in r²SCAN+rVV10, 0.18 (21%) in optB88-vdW and 0.27 (30%) in RPBE. These are too few for a pass."], "members": [{"member": "none", "rev-vdW-DF2": -2.0, "r²SCAN+rVV10": -2.37, "optB88-vdW": -2.01, "RPBE": 0.74}, {"member": "acac*, 2 in the cell, or 1.3 a nm² (acac is acetylacetonate, C5H7O2)", "rev-vdW-DF2": -0.6, "r²SCAN+rVV10": -0.75, "optB88-vdW": -0.95, "RPBE": 2.21}, {"member": "H*, 4 in the cell, or 2.6 a nm²", "note": "Its own record lists doubts.", "rev-vdW-DF2": -1.22, "r²SCAN+rVV10": -1.5, "optB88-vdW": -1.22, "RPBE": 1.68}, {"member": "N(CH3)2*, 4 in the cell, or 2.6 a nm²", "note": "On the lowest proposed path DFT couldn't converge this step's saddle, so the barrier is only an estimate, which may be too high or too low. Its own record lists doubts.", "rev-vdW-DF2": 0.6, "r²SCAN+rVV10": 0.02, "optB88-vdW": 0.38, "RPBE": 3.99}, {"member": "Si*, 4 in the cell, or 2.6 a nm²", "rev-vdW-DF2": -0.48, "r²SCAN+rVV10": -0.82, "optB88-vdW": -0.54, "RPBE": 1.99}, {"member": "CH3*, 6 in the cell, or 3.9 a nm²", "note": "Its own record lists doubts.", "rev-vdW-DF2": -0.24, "r²SCAN+rVV10": -0.48, "optB88-vdW": -0.41, "RPBE": 2.68}, {"member": "I*, 6 in the cell, or 3.9 a nm²", "rev-vdW-DF2": -0.52, "r²SCAN+rVV10": -0.77, "optB88-vdW": -0.66, "RPBE": 3.21}, {"member": "Cl*, 8 in the cell, or 5.2 a nm²", "note": "Its own record lists doubts. ", "rev-vdW-DF2": 0.06, "r²SCAN+rVV10": -0.19, "optB88-vdW": -0.1, "RPBE": 3.13}, {"member": "Ni*, 12 in the cell, or 7.8 a nm²", "rev-vdW-DF2": -1.88, "r²SCAN+rVV10": -2.33, "optB88-vdW": -1.91, "RPBE": 0.97}], "agreement": {"margin": 0.05, "all methods but RPBE": {"on_each_member's_sign": {"agree": 7, "disagree": 1, "too_close_to_tell": 1}, "on_each_pair's_order": {"agree": 32, "disagree": 1, "too_close_to_tell": 3}}, "all methods": {"on_each_member's_sign": {"agree": 0, "disagree": 8, "too_close_to_tell": 1}, "on_each_pair's_order": {"agree": 30, "disagree": 4, "too_close_to_tell": 2}}, "r²SCAN+rVV10 against rev-vdW-DF2": {"on_each_member's_sign": {"agree": 7, "disagree": 1, "too_close_to_tell": 1}, "on_each_pair's_order": {"agree": 32, "disagree": 1, "too_close_to_tell": 3}, "mean_difference": -0.323, "mean_absolute_difference_as_percent_of_the_mean_size": 38.3, "mean_absolute_difference_in_changes_between_members_as_percent_of_their_mean_size": 14.6}, "optB88-vdW against rev-vdW-DF2": {"on_each_member's_sign": {"agree": 8, "disagree": 1}, "on_each_pair's_order": {"agree": 35, "disagree": 0, "too_close_to_tell": 1}, "mean_difference": -0.127, "mean_absolute_difference_as_percent_of_the_mean_size": 15.0, "mean_absolute_difference_in_changes_between_members_as_percent_of_their_mean_size": 13.2}, "RPBE against rev-vdW-DF2": {"on_each_member's_sign": {"agree": 2, "disagree": 7}, "on_each_pair's_order": {"agree": 32, "disagree": 3, "too_close_to_tell": 1}, "mean_difference": 2.99, "mean_absolute_difference_as_percent_of_the_mean_size": 353.7, "mean_absolute_difference_in_changes_between_members_as_percent_of_their_mean_size": 41.4}}}]}